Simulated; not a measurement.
{"material": "amorphous Hf₆₄Mg₁₉Nb₁₀Al₇ oxide", "nominal_atomic_percent": {"Al": 2.48, "Hf": 22.65, "Mg": 6.73, "Nb": 3.54, "O": 64.6}, "how_its_cells_were_made": "The learned potential PET-MAD-S 1.6 cooled 6 melts of about 101 atoms (starting temperature 4000 to 4500 K) at 87 to 98 K/ps, with its pressure corrected to DFT's, to 45% of their starting temperature, and then to 300 K in a few ps. VASP, in r²SCAN+rVV10 without spin, then relaxed each glass's atoms and volume at 0 K. Springs kept the hot anions from pairing. So fast a quench leaves more disorder than a real glass has, and the composition may really crystallise or unmix.", "cell": "Number 4 of 6. One cell's values scatter about the glass's.", "atoms_in_the_cell": {"Al": 3, "Hf": 23, "Mg": 6, "Nb": 3, "O": 64}, "structure": {"method": "A learned potential's quench, last relaxed in r²SCAN+rVV10 by our DFT code.", "cubic_cell_side_angstrom": 10.553, "positions_angstrom": {"Al": [[5.15, 8.21, 7.39], [7.9, 1.71, 4.25], [1.06, 7.71, 1.42]], "Hf": [[2.89, 9.83, 2.39], [5.34, 7.49, 4.12], [9.37, 3.12, 6.77], [9.85, 10.06, 7.76], [3.41, 2.36, 7.5], [0.55, 8.16, 4.61], [2.44, 9.58, 7.75], [3.0, 5.74, 2.74], [8.23, 1.24, 10.25], [8.69, 9.38, 1.89], [1.75, 4.39, 10.0], [5.5, 5.2, 9.03], [7.87, 9.06, 5.11], [0.88, 1.21, 5.06], [0.21, 2.04, 1.92], [6.53, 2.21, 7.7], [7.67, 8.12, 9.24], [7.69, 5.85, 6.5], [6.54, 6.6, 1.16], [3.29, 7.38, 10.07], [0.26, 6.5, 7.95], [9.15, 4.7, 0.53], [5.7, 0.51, 2.48]], "Mg": [[5.54, 3.81, 4.8], [4.17, 0.14, 5.33], [1.99, 1.06, 9.96], [8.31, 6.17, 3.75], [5.08, 10.31, 9.65], [6.5, 3.51, 1.7]], "Nb": [[3.4, 2.62, 2.41], [2.88, 5.61, 6.26], [0.11, 4.46, 4.12]], "O": [[1.98, 6.3, 0.96], [1.52, 2.49, 3.49], [1.8, 5.02, 7.76], [6.57, 2.53, 3.43], [4.72, 6.72, 2.22], [1.93, 5.0, 4.29], [6.46, 5.65, 4.83], [6.43, 1.2, 9.43], [4.9, 3.24, 8.54], [10.25, 1.25, 6.67], [4.61, 9.35, 3.59], [2.47, 3.96, 1.4], [3.86, 9.11, 6.39], [0.69, 9.31, 6.35], [8.71, 9.98, 9.46], [8.23, 10.16, 6.58], [3.87, 1.1, 3.55], [5.36, 7.1, 10.09], [6.28, 9.23, 8.38], [10.2, 4.07, 2.32], [4.25, 4.09, 3.27], [7.74, 2.3, 5.9], [0.56, 3.31, 5.7], [9.77, 0.47, 1.21], [1.19, 6.78, 6.06], [7.83, 5.28, 2.07], [4.2, 6.5, 7.27], [0.09, 5.53, 9.82], [9.61, 1.75, 3.78], [8.81, 7.28, 5.52], [5.13, 1.54, 6.44], [5.86, 4.74, 0.35], [3.51, 0.63, 8.68], [0.17, 3.04, 0.16], [8.11, 3.03, 0.66], [0.93, 10.48, 8.84], [3.75, 3.93, 6.05], [1.92, 7.8, 3.04], [8.93, 4.52, 5.0], [9.41, 7.94, 8.12], [7.26, 0.35, 1.3], [3.7, 6.54, 4.63], [8.59, 2.27, 8.47], [4.53, 10.13, 1.12], [2.11, 1.12, 1.4], [7.2, 0.06, 3.93], [2.49, 0.97, 6.22], [7.35, 8.41, 0.66], [9.4, 5.09, 7.43], [6.83, 4.24, 7.44], [9.51, 9.16, 3.79], [6.64, 6.77, 7.91], [7.18, 7.79, 3.15], [7.97, 6.11, 10.13], [4.92, 2.18, 1.42], [1.76, 7.7, 8.71], [6.16, 8.23, 5.8], [2.12, 2.75, 8.98], [2.24, 8.85, 0.72], [3.96, 8.77, 8.86], [10.35, 6.33, 3.68], [3.51, 5.39, 9.64], [9.97, 8.04, 1.25], [1.46, 10.14, 3.88]]}}, "density": {"method": "The volume that VASP's r²SCAN+rVV10 gave after the learned potential's quench.", "known_error": "It was 4% from the measured density (root mean square) in 45 oxide glasses and dense films.", "g_per_cm3": 7.96}, "thermal_conductivity": {"method": "Calculated by the harmonic theory of Allen and Feldman, in r²SCAN+rVV10 without spin, by our plane-wave PAW DFT code. That relaxed the cell's atoms again at its volume, to 0.003 eV/Å, and found its force constants by perturbation theory, at 500 eV and Γ. They were interpolated to 4×4×4 wavevectors, with the long-ranged forces of the Born charges. A mode's diffusivity sums its couplings to the others by the heat flux, and we gave that sum's delta function a Gaussian's standard deviation of 1.2 meV, which is four spacings of the lower half of the modes. The modes have Bose–Einstein statistics, and the structure is frozen at every temperature. Anharmonicity, the long free paths of sound waves, any electrons' heat and a film's interfaces are left out.", "known_error": "It usually reads low, and it failed its check on films. For about 55 bulk oxide glasses at room temperature, it gave a median 0.8 of the measured value, and 0.65 to 1.1 for eight in ten. About a quarter of those were measured as diffusivities, which we multiplied by our own heat capacities. For 19 oxide and nitride films the median was 0.8 too, but that range was 0.5 to 1.6, and it predicted the changes between one laboratory's films no better than assuming none. In–Zn and In–Ga–Zn oxides read 0.45 to 0.75, and no oxide of Hf or Zr could be checked. Other temperatures are nearly unchecked, and the cold values can be much lower still, as Si₃N₄'s was at 100 K.", "at_300_k_w_per_m_k": 0.864, "along_x_y_and_z_at_300_k_w_per_m_k": [0.887, 0.855, 0.851], "by_temperature_w_per_m_k": {"100 K": 0.404, "150 K": 0.573, "200 K": 0.702, "250 K": 0.796, "300 K": 0.864, "400 K": 0.95, "500 K": 0.998, "600 K": 1.03}}, "dielectric_response": {"method": "Perturbation theory in r²SCAN+rVV10 by our DFT code, on a shifted 2×2×2 mesh, with the ions' part from the harmonic modes at Γ. One soft mode can dominate that part in a cell.", "known_error": "These weren't themselves checked against measurements. In 356 oxide cells both constants were a median 2% above those of a method in VASP, whose static constant erred by about 25% against measured oxides. That one was 1.6 to 1.8 times too high for five of nine films with much La or Zr, and only 0.4 to 0.6 of the four highest measured constants, those of Nb₂O₅, SrTa₂O₆, LaLuO₃ and a bismuth borate.", "electronic_dielectric_constant": 4.22, "static_dielectric_constant": 19.6, "mean_born_charges_e": {"Al": 3.02, "Hf": 4.99, "Mg": 2.22, "Nb": 5.66, "O": -2.41}}, "run_times": ["r²SCAN+rVV10 relaxation, perturbation theory with a field and Allen–Feldman sums in our DFT code (99 atoms): 671 s on 16 vCPUs (AMD EPYC)."]}